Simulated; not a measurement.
{"formula": "YFe3Co2", "space_group": "P6/mmm", "property": "Bader charges", "method": {"name": "r²SCAN, with Bader's analysis of the density", "program": "our DFT code", "known_error": "In our tests on over 100 crystals, our DFT code's and VASP's mean charges of an element differed by 0.01 e in the median, and by about 0.3 e at most, in perchlorates, where our DFT code's match a calculation with all the electrons."}, "notes": ["A Bader charge is not an oxidation state: in a salt it's usually smaller, and in an alloy it also counts how the atoms share the space.", "Our own script averages the atoms' charges, and gives any maximum of the density on a bond between two like atoms of a non-metal or metalloid to those atoms.", "Electrons between the atoms, as in an electride, count as an atom's unless the density has a maximum there.", "The remaining notes are on the crystal's structure and ground state.", "r²SCAN puts the magnetic metals Cr, Fe and Co too low in energy beside many of their compounds, so one that has been made can seem unstable, most of all where that element is among its competing phases.", "r²SCAN can give a metal moments that are too large, or that the real one lacks, and can choose the wrong order."], "values": {"mean_charges_e": {"Y": 1.68, "Fe": -0.17, "Co": -0.59}, "mean_basin_volumes_Å3": {"Y": 14.7, "Fe": 14.4, "Co": 14.6}}, "structure": {"cell": {"a": 5.058, "c": 3.93}, "sites": [["Y", "1a", 0, 0, 0], ["Fe", "3g", 0.5, 0, 0.5], ["Co", "2c", "1/3", "2/3", 0]], "relaxed_in": "r²SCAN", "starting_structure": "a calculated one from the Alexandria database"}, "ground_state": {"method": "r²SCAN", "program": "our DFT code", "energy_above_hull_meV_per_atom": 70, "magnetic_order": "ferromagnetic"}, "run_times": {"this_property": ["Our DFT code, r²SCAN single point with Bader charges (6 atoms, 1,300 k-points, spin-polarised): 57 s on 4 vCPUs (Intel Xeon)."]}}